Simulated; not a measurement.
{"formula": "LaMg4Ga2", "space_group": "Cmmm", "property": "relaxed structure and formation energy", "method": {"name": "r²SCAN", "program": "dft", "known_error": "On alloys and other crystals with few anions or none in our tests, it missed measured formation enthalpies by 0.05 eV per atom and volumes by 1.5% on average. Its competing phases and elements may have used one too. Put on one zero, their energies agreed within 0.13 meV per atom in nine of ten, but about one magnetic run in fifty ended in another state."}, "notes": ["A learned potential took the relaxation's first steps, and DFT finished it. No distortion of lower symmetry was looked for, except any that an order of spins or orbitals brings, so the crystal may be unstable against one.", "The hull is built from a list of measured and predicted phases of these elements, in the same method. Most of those were relaxed by a learned potential and then loosely by DFT, which in a few left the potential's cell as it was.", "The states at the Fermi level are averaged over about 0.1 eV.", "A label such as Mg1 counts that element's sites, in the structure's order.", "The formation energy is relative to double hcp La, hcp Mg and α-Ga.", "Our list of phases has no other structure of this formula, so none was compared."], "structure": {"cell": {"a": 4.457, "b": 16.194, "c": 4.434}, "sites": [["La", "2a", 0, 0, 0], ["Mg", "4i", 0, 0.3205, 0], ["Mg", "4j", 0, 0.1773, 0.5], ["Ga", "4j", 0, 0.4236, 0.5]], "relaxed_in": "r²SCAN", "before_relaxation": {"source": "a calculated one from the Alexandria database", "space_group": "Cmmm", "cell": {"a": 4.472, "b": 16.199, "c": 4.46}, "sites": [["La", "2a", 0, 0, 0], ["Mg", "4i", 0, 0.32, 0], ["Mg", "4j", 0, 0.178, 0.5], ["Ga", "4j", 0, 0.4229, 0.5]]}}, "values": {"formation_energy_eV_per_atom": -0.367, "energy_above_hull_meV_per_atom": 6, "cohesive_energy_eV_per_atom": 2.72, "band_gap_eV": 0.0, "states_at_fermi_level_per_eV_per_atom": 0.42, "unenhanced_sommerfeld_coefficient_mJ_per_K2_per_mol_of_atoms": 0.98, "density_g_per_cm3": 3.9, "volume_Å3_per_atom": 22.86, "magnetic_order": "none", "dimensions_of_bonding": 3, "is_polar": false, "nearest_neighbours_Å": {"Ga–Ga": 2.47, "Mg–Ga": 2.76, "La–Ga": 3.38}, "neighbours": {"La": "8 Ga at 3.38 Å and 8 Mg (4 at 3.63 and 4 at 3.66 Å)", "Mg1": "2 Ga at 2.78 Å (106° apart), 8 Mg (4 at 3.14, 2 at 3.19 and 2 at 3.21 Å) and 2 La at 3.66 Å [cuboctahedron]", "Mg2": "2 Ga at 2.76 Å (107° apart), 8 Mg (4 at 3.14, 2 at 3.21 and 2 at 3.24 Å) and 2 La at 3.63 Å", "Ga": "1 Ga at 2.47 Å, 4 Mg (2 at 2.76 and 2 at 2.78 Å) and 4 La at 3.38 Å"}, "lowest_mixture_of_other_formulas": [{"formula": "LaMg2Ga2", "space_group": "I4/mmm", "share_of_atoms": 0.714, "formation_energy_eV_per_atom": -0.523, "structure_is_from": "OQMD"}, {"formula": "Mg", "share_of_atoms": 0.286}], "energy_above_that_mixture_meV_per_atom": 6}, "notes_on_the_results": {"notes": ["The relaxed crystal is itself among the listed phases, one from Alexandria.", "No lower state came from starting with parallel or opposed spins."]}, "run_times": {"relaxation_and_ground_state": ["The learned potential PET-MAD, first guess at the structure, which DFT may not use (7 atoms): 14 s on 4 vCPUs (AMD EPYC).", "r²SCAN single point, 8 runs (7 atoms): from 8 s (216 k-points, light settings) to 19 s (512 k-points) on 4 vCPUs (AMD EPYC), summing to 1.9 min.", "r²SCAN single point, 4 runs (14 atoms, spin-polarised, light settings): from 11 s (108 k-points) to 16 s (144 k-points) on 16 vCPUs (AMD EPYC), summing to 52 s.", "r²SCAN relaxation, 2 runs (7 atoms): 13 s (512 k-points, 4 steps) and 14 s (280 k-points, 5 steps) on 16 vCPUs (AMD EPYC).", "r²SCAN single point with band energies (7 atoms, 280 k-points, bands at 262 k-points): 13 s on 16 vCPUs (AMD EPYC).", "Together these used 33 vCPU-minutes."]}}